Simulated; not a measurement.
{"formula": "SrCu2ZnGa", "space_group": "Imm2", "property": "optical response and colour of a metal", "method": {"name": "r²SCAN", "program": "dft", "known_error": "In our tests on 21 metals, its reflectance near 633 nm missed the measured one by 4 percentage points in the median, but by 19 to 28 in copper, TiN and AuAl₂, and in an earlier test by 38 in VN."}, "notes": ["The spectrum is that of independent particles, without local fields or spin–orbit coupling. The free electrons' damping isn't calculated, but taken as 0.1 eV. The transitions between bands are smeared by 0.1 eV, and their lifetimes, which would smooth peaks and dips, are left out.", "A reflectance is a flat surface's at normal incidence, and the colour is that of its mirror reflection in daylight. They and ε are means over polarisations. The film is free-standing and has that mean ε, and the sunlight is AM1.5G. The sphere is far smaller than the wavelength, and a value for a range is a mean over photon energy.", "r²SCAN puts the filled d bands of Cu too high, so any transitions from them begin too low, in a true metal by some tenths of an eV.", "The lowest plasmon is taken as the first energy at which ε₁ rises through zero with an ε₂ under 2, or under 5 if that zero is sharp. The strongest peak of energy loss can lie far higher. Over 8 eV ε₁ often grazes zero, so the plasmon can be many eV wide, and another zero could have counted. Its energy hasn't been tested against measurement."], "values": {"unscreened_plasma_energy_of_free_electrons_eV": 5.51, "least_unscreened_plasma_energy_over_polarisations_eV": 4.32, "polarisation_of_plasmon_and_onset": "along a", "lowest_plasmon_eV": 11.95, "interband_onset_eV": null, "reflectance_percent": {"450 nm": 65, "550 nm": 76, "633 nm": 74, "650 nm": 73}, "permittivity_at_633_nm": {"ε1": -18, "ε2": 18}, "interband_ε2": {"0.5 eV": 40, "0.75 eV": 53, "1 eV": 43, "1.25 eV": 30, "1.5 eV": 29, "2 eV": 16, "3 eV": 6.0, "5 eV": 4.9}, "plasmonic_quality_−ε1/ε2_at_633_nm": 0.96, "colour_CIELAB": {"L*": 89, "a*": -1, "b*": 8, "C*": 8}, "sunlight_absorbed_by_an_opaque_piece_percent": 28, "daylight_through_a_10_nm_film_percent": 31, "width_of_hyperbolic_range_eV": 0.0, "absorption_of_a_small_sphere_in_water_um2_per_um3": {"400 to 700 nm": 23, "700 to 1350 nm": 3.7}, "mean_interband_ε2_from_800_to_2500_nm": 40}, "structure": {"cell": {"a": 4.239, "b": 4.322, "c": 10.241}, "sites": [["Sr", "2a", 0, 0, 0], ["Cu", "2a", 0, 0, 0.3748], ["Cu", "2b", 0, 0.5, 0.2538], ["Zn", "2a", 0, 0, 0.6223], ["Ga", "2b", 0, 0.5, 0.7556]], "relaxed_in": "r²SCAN", "starting_structure": "a calculated one from the Alexandria database"}, "ground_state": {"method": "r²SCAN", "program": "dft", "energy_above_hull_meV_per_atom": 92, "magnetic_order": "none"}, "notes_on_the_results": {"notes": ["The free electrons' plasma energy is 5.51 eV (6.2 along a, 5.8 along b and 4.3 along c). The plasmon is given for light polarised along a, where the crystal conducts best. With the transitions between bands, the lowest plasmon lies at 11.95 eV, where that polarisation's ε₁ rises through zero and ε₂, with the free electrons' part, is 0.72.", "Up to 8 eV, the mean ε₂ of the transitions between bands has local peaks of 57 at 0.8 eV and 6.4 at 4.4 eV. For light polarised along a, the ε₂ of the transitions between bands is already over 1 at 0.3 eV, the lowest energy that is looked at, so no onset is given. A clear window, in which it stays under 1 just above the plasmon, is looked for only where the plasmon lies under 5 eV.", "At 633 nm, depending on the polarisation, it reflects 76% along a, 73% along b and 74% along c, a contrast of 3 points.", "Between 0.5 and 5 eV, a small sphere of it in water absorbs with its most prominent peak at 3.72 eV, where its cross-section for each volume is 85 μm² per μm³ and ε is −3.4 + 4.0i for the polarisation that absorbs most. The sphere's plasmon needs ε₁ near −3.5 and a small ε₂.", "From 3.88 eV to 4.34 eV, ε₁ is negative for one polarisation and positive for another, and that is the widest of several such stretches. But to count as hyperbolic it has to be larger in size than ε₂ in both, and no such range is 0.05 eV wide. Within that stretch it comes nearest at 4.16 eV, where ε is −2.2 + 4.5i along a, −1.9 + 4.7i along b and 1.9 + 6.6i along c."]}, "run_times": {"this_property": ["r²SCAN single point with independent-particle optics (5 atoms, 600 k-points, 71 bands, k·p interpolation between the k-points): 38 s on 4 vCPUs (AMD EPYC)."]}}